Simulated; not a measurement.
{"formula": "Cs2PdAs2", "space_group": "Cmcm", "property": "infrared spectrum", "method": {"name": "r²SCAN+rVV10, from the harmonic vibrations at Γ and the Born charges, with the response to a field in r²SCAN", "program": "dft", "known_error": "In our tests of r²SCAN on 200 measured infrared and Raman lines of 41 crystals, half of the frequencies were within 1.6% and nine in ten within 7%, soft ones worst, but no intensity was compared with a measurement."}, "notes": ["By symmetry, the optical modes are 4Ag + 4B1g + B2g + 3B3g, seen in Raman spectra alone; 4B1u + 5B2u + 4B3u, seen in infrared spectra alone; and 2Au, seen in neither.", "Only a few kinds of bond are examined in naming a mode's motion, so it may also stretch others.", "The lines are at their harmonic, transverse frequencies. Stability away from Γ wasn't calculated. Intensities are areas, averaged over directions and for a mole of the formula as it's written. A relative one has the largest as 100, and is null where symmetry forbids the line. Brackets give the direction of the field that is absorbed. Only the main shares of the kinetic energy are given."], "caution": "The crystal's structure or ground state is in some doubt; see the notes after the results.", "values": {"infrared_active_lines": 13, "strongest_line_cm-1": 282, "its_intensity_km_per_mol": 67.0, "total_intensity_km_per_mol": 282, "highest_polar_longitudinal_frequency_cm-1": 288, "lines": [{"frequency_cm-1": 42, "symmetry": "B1g", "relative_intensity": null, "raman_active": true, "kinetic_energy": "Cs 87%"}, {"frequency_cm-1": 45, "symmetry": "B1u (∥ c)", "relative_intensity": 14, "raman_active": false, "kinetic_energy": "Cs 90%"}, {"frequency_cm-1": 48, "symmetry": "B1g", "relative_intensity": null, "raman_active": true, "kinetic_energy": "As 79%, Cs 21%"}, {"frequency_cm-1": 53, "symmetry": "B3g", "relative_intensity": null, "raman_active": true, "kinetic_energy": "Cs 100%"}, {"frequency_cm-1": 54, "symmetry": "Ag", "relative_intensity": null, "raman_active": true, "kinetic_energy": "Cs 100%"}, {"frequency_cm-1": 55, "symmetry": "B2u (∥ b)", "relative_intensity": 13, "raman_active": false, "kinetic_energy": "Cs 84%"}, {"frequency_cm-1": 56, "symmetry": "B3u (∥ a)", "relative_intensity": 65, "raman_active": false, "kinetic_energy": "Pd 41%, Cs 38%, As 22%"}, {"frequency_cm-1": 61, "symmetry": "Au", "relative_intensity": null, "raman_active": false, "kinetic_energy": "Pd 70%, As 30%"}, {"frequency_cm-1": 62, "symmetry": "B3g", "relative_intensity": null, "raman_active": true, "kinetic_energy": "Cs 97%"}, {"frequency_cm-1": 67, "symmetry": "B3u (∥ a)", "relative_intensity": 0, "raman_active": false, "kinetic_energy": "Cs 77%, As 23%"}, {"frequency_cm-1": 71, "symmetry": "Ag", "relative_intensity": null, "raman_active": true, "kinetic_energy": "Cs 100%"}, {"frequency_cm-1": 72, "symmetry": "B1u (∥ c)", "relative_intensity": 69, "raman_active": false, "kinetic_energy": "Cs 51%, As 32%, Pd 17%"}, {"frequency_cm-1": 76, "symmetry": "B1g", "relative_intensity": null, "raman_active": true, "kinetic_energy": "Cs 90%"}, {"frequency_cm-1": 81, "symmetry": "B3u (∥ a)", "relative_intensity": 26, "raman_active": false, "kinetic_energy": "As 62%, Cs 34%"}, {"frequency_cm-1": 82, "symmetry": "B1u (∥ c)", "relative_intensity": 3, "raman_active": false, "kinetic_energy": "Pd 89%"}, {"frequency_cm-1": 84, "symmetry": "B2u (∥ b)", "relative_intensity": 78, "raman_active": false, "kinetic_energy": "Cs 63%, As 26%"}, {"frequency_cm-1": 103, "symmetry": "B2u (∥ b)", "relative_intensity": 0, "raman_active": false, "kinetic_energy": "Pd 86%"}, {"frequency_cm-1": 139, "symmetry": "Ag", "relative_intensity": null, "raman_active": true, "kinetic_energy": "As 99%"}, {"frequency_cm-1": 143, "symmetry": "B2g", "relative_intensity": null, "raman_active": true, "kinetic_energy": "As 100%"}, {"frequency_cm-1": 148, "symmetry": "B3u (∥ a)", "relative_intensity": 40, "raman_active": false, "kinetic_energy": "As 64%, Pd 35%", "motion": "stretches Pd–As"}, {"frequency_cm-1": 149, "symmetry": "Au", "relative_intensity": null, "raman_active": false, "kinetic_energy": "As 70%, Pd 30%", "motion": "stretches Pd–As"}, {"frequency_cm-1": 152, "symmetry": "B3g", "relative_intensity": null, "raman_active": true, "kinetic_energy": "As 97%"}, {"frequency_cm-1": 166, "symmetry": "B1g", "relative_intensity": null, "raman_active": true, "kinetic_energy": "As 99%", "motion": "stretches Pd–As"}, {"frequency_cm-1": 205, "symmetry": "B2u (∥ b)", "relative_intensity": 4, "raman_active": false, "kinetic_energy": "As 53%, Pd 47%", "motion": "stretches Pd–As and As–As"}, {"frequency_cm-1": 235, "symmetry": "B1u (∥ c)", "relative_intensity": 8, "raman_active": false, "kinetic_energy": "Pd 69%, As 31%", "motion": "stretches Pd–As"}, {"frequency_cm-1": 282, "symmetry": "B2u (∥ b)", "relative_intensity": 100, "raman_active": false, "kinetic_energy": "As 73%, Pd 27%", "motion": "stretches Pd–As"}, {"frequency_cm-1": 291, "symmetry": "Ag", "relative_intensity": null, "raman_active": true, "kinetic_energy": "As 100%", "motion": "stretches As–As"}]}, "structure": {"cell": {"a": 6.997, "b": 14.956, "c": 6.332}, "sites": [["Cs", "4c", 0, 0.2081, 0.25], ["Cs", "4c", 0, 0.5893, 0.25], ["Pd", "4a", 0, 0, 0], ["As", "8g", 0.1714, 0.8979, 0.25]], "relaxed_in": "r²SCAN+rVV10", "starting_structure": "a calculated one from the Materials Project"}, "ground_state": {"method": "r²SCAN+rVV10", "program": "dft", "energy_above_hull_meV_per_atom": 0, "magnetic_order": "none"}, "notes_on_the_results": {"notes": ["The Born charges, as means over directions and each element's atoms, are 1.38 for Cs, −0.38 for Pd and −1.20 for As. A line's dipole needn't follow from the mean Born charges, since their principal values run from 0.83 to 1.93 for Cs, from −0.87 to −0.09 for Pd and from −2.30 to −0.19 for As.", "The remaining notes are on the crystal's structure and ground state.", "At its size, the gap in r²SCAN+rVV10 is typically 20 to 40% too narrow, by our tests, and can be under half the real one."]}, "run_times": {"this_property": ["r²SCAN+rVV10 finite-difference Γ-point phonons with their ground state (10 atoms, 90 k-points): 52 s on 16 vCPUs (AMD EPYC).", "r²SCAN DFPT permittivity and Born charges with their ground state (10 atoms, 90 k-points, further k-points of its own for the field's response): 61 s on 16 vCPUs (AMD EPYC).", "Together these used 30 vCPU-minutes."]}}